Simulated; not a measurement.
{"formula": "Tm2S3", "space_group": "R-3c", "property": "Seebeck coefficient against doping and temperature", "of": {"carriers": "electrons"}, "method": {"name": "Boltzmann equation at a constant relaxation time, on r²SCAN's bands with spin–orbit coupling", "program": "VASP 6.6.1 and BoltzTraP2 26.3.1", "known_error": "In our only tests with gaps over 1 eV in r²SCAN, on three oxides and TiCoSb, whose gaps reach 2.2 eV, it fell short of all 14 measured coefficients, typically by a third."}, "notes": ["The bands are VASP's, with its own PAW files, since our DFT code can't give spin–orbit coupling with the PAW files that we made to hold 4f in the core. So their gap without the coupling can differ from the ground state's.", "BoltzTraP2 interpolated the bands from 230 k-points that symmetry leaves distinct, and misses further points near the edges by about 2 meV.", "Each mass is that of one parabolic band with as many electrons and the same conductivity or Seebeck coefficient.", "The values without an axis are for grains of all orientations side by side.", "While one sign of carrier conducts, the coefficient depends on how the relaxation time changes with energy, and not on its length. The second set of values has scattering in proportion to the density of states, which in doped crystals missed measurements by more, nearly always falling short, and sometimes had the wrong sign.", "Doping only moves the Fermi level in the static crystal's bands, which is crude at 10²¹ per cm³. Phonon drag and polarons are left out, and whether the crystal can be so doped or so heated isn't calculated.", "The remaining notes are on the crystal's structure and ground state.", "A real form can lie above another if it is made at high pressure or temperature. DFT can also misrank two forms, as r²SCAN puts rutile above anatase, and hcp Co above bcc.", "Tm is calculated as trivalent, with its 4f electrons held in the core, so their moment and levels are left out. Its PAW file is pslibrary's, regenerated with an added f projector that was set by agreement with VASP.", "Tm's empty 4f level may really lie below the conduction band, and narrow the gap.", "The gap in r²SCAN is usually too narrow, unless a real 4f level lies inside it."], "caution": "Some of these results are doubtful; see the notes after them.", "values": {"net_doping_per_cm3": [1e+18, 1e+19, 1e+20, 1e+21], "seebeck_coefficient_microvolt_per_K": {"300 K": [-682, -484, -288, -107], "600 K": [-752, -553, -355, -161], "900 K": [-786, -587, -389, -192]}, "seebeck_coefficient_with_scattering_by_density_of_states_microvolt_per_K": {"300 K": [-624, -427, -238, -93], "600 K": [-724, -526, -330, -147], "900 K": [-770, -572, -374, -182]}, "seebeck_coefficient_by_axis_microvolt_per_K": {"a": {"300 K": [-685, -487, -292, -111], "600 K": [-755, -557, -359, -164], "900 K": [-788, -590, -391, -193]}, "c": {"300 K": [-670, -471, -275, -86], "600 K": [-732, -534, -336, -142], "900 K": [-772, -574, -376, -182]}}, "conductivity_over_relaxation_time_1e18_per_ohm_m_s": {"300 K": [0.027, 0.27, 2.7, 24], "600 K": [0.023, 0.23, 2.3, 21], "900 K": [0.021, 0.2, 2.0, 19]}, "conductivity_over_relaxation_time_by_axis_1e18_per_ohm_m_s": {"a": {"300 K": [0.033, 0.33, 3.3, 30], "600 K": [0.029, 0.29, 2.9, 27], "900 K": [0.026, 0.26, 2.6, 25]}, "c": {"300 K": [0.015, 0.15, 1.5, 12], "600 K": [0.011, 0.11, 1.1, 9.6], "900 K": [0.0093, 0.093, 0.92, 8.2]}}, "fermi_level_above_the_conduction_band_bottom_eV": {"300 K": [-0.14, -0.08, -0.02, 0.07], "600 K": [-0.34, -0.22, -0.1, 0.05], "900 K": [-0.55, -0.37, -0.19, 0.01]}, "conductivity_mass_in_electron_masses": {"300 K": [1.0, 1.0, 1.0, 1.2], "600 K": [1.2, 1.2, 1.2, 1.3], "900 K": [1.4, 1.4, 1.4, 1.5]}, "seebeck_mass_in_electron_masses": {"300 K": [4.3, 4.3, 4.3, 3.9], "600 K": [3.7, 3.7, 3.7, 3.4], "900 K": [3.2, 3.2, 3.2, 3.0]}, "highest_power_factor_over_relaxation_time_1e10_W_per_m_K2_s": {"300 K": 32, "600 K": 56, "900 K": 70}, "doping_at_that_power_factor_per_cm3": {"300 K": 5e+20, "600 K": 8e+20, "900 K": 1e+21}, "seebeck_coefficient_at_that_power_factor_microvolt_per_K": {"300 K": -164, "600 K": -177, "900 K": -192}, "gap_of_these_bands_eV": 2.87}, "structure": {"cell": {"a": 6.765, "c": 18.269}, "sites": [["Tm", "12c", 0, 0, 0.1506], ["S", "18e", 0.3031, 0, 0.25]], "relaxed_in": "r²SCAN", "starting_structure": "a measured one from the Crystallography Open Database"}, "ground_state": {"method": "r²SCAN", "program": "our DFT code", "energy_above_hull_meV_per_atom": 13, "magnetic_order_without_4f_moments": "none"}, "notes_on_the_results": {"notes": ["The bands have a gap of 2.87 eV, against a gap of 2.93 eV without spin–orbit coupling. The 4f electrons of Tm are held in the core. That leaves out their moments, which would scatter the carriers, and their levels, which may lie in the gap and trap them.", "Within 0.3 eV of their bottom, the conduction bands have minima at a point near k = (0.29, 0.31, 0.03) (6 valleys) and at a point near k = (0.35, 0.31, 0.5) (6 valleys, 0.12 eV higher). Here k is in the reciprocal axes of the conventional cell. Valleys with a barrier of under 15 meV between them count as one.", "The highest power factor is sought among the dopings of 10¹⁷ to 10²¹ per cm³ that give the coefficient the carriers' own sign, and leave the Fermi level within 0.5 eV of the gap. At 900 K it is still rising at one of those limits.", "The remaining notes are on the crystal's structure and ground state.", "The crystal lies 13 meV per atom above another structure of this formula, a measured one (COD 1537163) in space group Ia-3."]}, "run_times": {"this_property": ["VASP, r²SCAN single point, 2 runs (10 atoms): 36 s (25 k-points, light settings) and 1.8 min (108 k-points) on 4 vCPUs (AMD EPYC).", "VASP, r²SCAN single point with band energies (10 atoms, 50 k-points, bands at 51 k-points): 4.5 min on 4 vCPUs (AMD EPYC).", "VASP, r²SCAN+SOC single point with band energies, 3 runs (10 atoms, 50 k-points): from 7.7 min (bands at 28 k-points) to 28 min (bands at 127 k-points) on 16 vCPUs (Intel Xeon), summing to 58 min.", "BoltzTraP2, band interpolation and Boltzmann transport (10 atoms, 11 bands, 230 irreducible k-points): 7 s on 4 vCPUs (AMD EPYC).", "BoltzTraP2, band interpolation and search for valleys (10 atoms, 11 bands, 230 irreducible k-points): 3 s on 4 vCPUs (AMD EPYC).", "Together these used 16 vCPU-hours."]}}